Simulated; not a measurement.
{"formula": "MgAlO(AsO4)", "space_group": "C2/c", "property": "Bader charges", "method": {"name": "r²SCAN, with Bader's analysis of the density", "program": "our DFT code", "known_error": "In our tests on over 100 crystals, our DFT code's and VASP's mean charges of an element differed by 0.01 e in the median, and by about 0.3 e at most, in perchlorates, where our DFT code's match a calculation with all the electrons."}, "notes": ["Sites are numbered by element in the order of the structure's list, and are given only where an element's atoms differ by 0.05 e or more.", "A Bader charge is not an oxidation state: in a salt it's usually smaller, and in an alloy it also counts how the atoms share the space.", "Our own script averages the atoms' charges, and gives any maximum of the density on a bond between two like atoms of a non-metal or metalloid to those atoms.", "The remaining notes are on the crystal's structure and ground state.", "The gap in r²SCAN is typically 20 to 30% too narrow, by our tests."], "structure": {"cell": {"a": 7.261, "b": 8.125, "c": 6.844, "beta": 117.35}, "sites": [["Mg", "4e", 0, 0.298, 0.25], ["Al", "4a", 0, 0, 0], ["As", "4e", 0, 0.6388, 0.25], ["O", "4e", 0, 0.0611, 0.25], ["O", "8f", 0.0101, 0.2426, 0.5528], ["O", "8f", 0.1939, 0.4988, 0.3536]], "relaxed_in": "r²SCAN", "starting_structure": "a calculated one from the Alexandria database"}, "values": {"mean_charges_e": {"Mg": 1.76, "Al": 2.61, "As": 2.85, "O": -1.44}, "charges_of_unlike_sites_e": {"O1": -1.67, "O2": -1.39, "O3": -1.39}, "mean_basin_volumes_Å3": {"Mg": 5.1, "Al": 3.2, "As": 7.7, "O": 14.7}}, "ground_state": {"method": "r²SCAN", "program": "our DFT code", "energy_above_hull_meV_per_atom": 54, "magnetic_order": "none"}, "run_times": {"this_property": ["Our DFT code, r²SCAN single point with Bader charges (16 atoms, 243 k-points): 9 s on 16 vCPUs (AMD EPYC)."]}}